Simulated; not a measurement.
{"material": "YGa₆ on AlSb(001)", "family": "metallic compounds on III–V and II–VI semiconductors", "design": {"semiconductor": "AlSb", "face": "(001)", "contact": "YGa6"}, "name": "YGa₆ on AlSb(001)", "semiconductor": "AlSb", "semiconductor_face": "(001)", "contact": "YGa6", "contact_structure": "relaxed from COD 1523759", "contact_space_group": "P4/nbm", "spin": "none, so any magnetic order is left out", "terminating_element": null, "segregated_element": null, "method": "Periodic cells of alternating semiconductor and contact, each with two interfaces and its own orientation of the contact, which takes the strain. The learned potential PET-MAD chose each cell's endings and arrangement. Our DFT code then relaxed all but the semiconductor's middle in r²SCAN (PAW, 480 eV). A barrier joins r²SCAN's Fermi level to the bulk's HSE06 band edges through the electrostatic potential in that middle, with spin–orbit coupling in the valence edge. It and the interface energy are means of the cell's two interfaces. The interface energy is against the bulk semiconductor and the strained contact, whose strain energy is the learned potential's, at the chemical potentials given, which are in the middle of any range that is left free, and against the pure element for any added atoms. That with no reservoir has each cell at the potentials that favour it least, of those that the two crystals allow. A relaxation has settled once its forces are under 0.12 eV/Å and the next step promises under 0.03 eV, or once they are under 0.35 eV/Å and two steps have gained under 0.03 eV.", "check_against_measurements": {"summary": "This method failed its comparison with measurements on such contacts. Against 47 published barriers of cleanly laid contacts on III–V crystals, nearly all pure metals and two on an antimony-covered face, it was 0.30 eV off (root mean square), and 0.19 eV too low on average. The difference between two contacts on one crystal was 0.22 eV off, which is worse than the 0.17 eV of predicting none, though the difference between two semiconductors under one metal did beat that. These compounds, the ordered alloys and interface energies are unchecked. So these values are this method's, and aren't known to be a real contact's.", "properties": {}}, "notes": ["every interface is clean and at 0 K; the search lets the outer 3 to 4 Å of each crystal mix, which for a reactive metal can take up most or all of the contact, as that may be only 11 Å thick", "the search is short and can miss the lowest arrangement, and the barriers have no image lowering or band bending", "the k-mesh is shifted to leave out the zone's centre, so states at a band's very edge aren't sampled; a negative barrier means that the Fermi level lies in the band, and its size is rough", "VASP supplied the band edges' small steps from the k-mesh to the true extrema, and the spin–orbit shift"], "caution": "Some of these results are doubtful; see the notes after them.", "electron_barrier_eV": 0.72, "hole_barrier_eV": 0.85, "hse06_band_gap_eV": 1.57, "interface_energy_J_per_m2": 0.21, "interface_energy_with_no_reservoir_J_per_m2": 1.05, "values_are": "means over the cells", "cells_without_a_result": 0, "barrier_standard_error_eV": 0.13, "barrier_standard_error_is": "from these cells' scatter", "chemical_potentials_against_the_elements_eV": {"Al": -0.27, "Sb": -0.27, "Y": -1.23, "Ga": -0.2}, "cells": [{"contact_face": "(001)", "contact_strains_percent": [4.2, 4.2], "area_angstrom2": 38.2, "formula": "Al16Ga24Sb19Y8", "electron_barrier_eV": 0.85, "hole_barrier_eV": 0.72, "interface_energy_J_per_m2": 0.1, "rough_electron_barriers_at_the_semiconductors_upper_and_lower_faces_from_the_field_in_its_middle_eV": [0.76, 0.93], "k_mesh": [4, 4, 1], "largest_force_eV_per_angstrom": 0.079, "relaxation_settled": true, "thickest_mixed_layer_angstrom": 2.1, "contact_atoms": 32, "contact_atoms_over_3.6_angstrom_from_the_semiconductors": 23, "structure_from_the_learned_potential": {"lattice_angstrom": [[4.37, 4.37, 0.0], [-4.37, 4.37, 0.0], [0.02, -2.157, 44.231]], "species": ["Ga", "Ga", "Ga", "Ga", "Ga", "Ga", "Y", "Y", "Sb", "Sb", "Al", "Al", "Y", "Sb", "Sb", "Al", "Al", "Sb", "Sb", "Al", "Al", "Sb", "Sb", "Al", "Al", "Sb", "Sb", "Al", "Al", "Sb", "Sb", "Al", "Al", "Sb", "Sb", "Al", "Al", "Sb", "Sb", "Al", "Al", "Sb", "Sb", "Y", "Sb", "Y", "Y", "Ga", "Ga", "Ga", "Ga", "Ga", "Ga", "Ga", "Ga", "Ga", "Ga", "Ga", "Ga", "Y", "Y", "Ga", "Ga", "Ga", "Ga", "Ga", "Ga"], "cartesian_positions_angstrom": [[-2.172, 4.738, -17.288], [0.283, 6.53, -17.241], [2.189, 4.826, -17.318], [0.396, 2.175, -17.301], [-0.088, 4.231, -16.002], [-0.12, 8.643, -16.01], [2.14, 2.158, -14.763], [-2.17, 2.158, -14.767], [0.026, 4.47, -13.41], [0.032, 8.68, -13.413], [-1.296, 6.57, -11.676], [1.304, 6.566, -11.675], [0.003, 2.2, -11.298], [2.187, 4.381, -10.1], [-2.186, 4.382, -10.101], [-0.001, 4.415, -8.499], [-0.0, 8.694, -8.497], [0.001, 2.185, -6.986], [0.001, 6.554, -6.939], [-2.185, 2.185, -5.408], [2.185, 2.185, -5.408], [-2.185, 4.37, -3.863], [2.185, 4.37, -3.863], [0.0, 0.0, -2.318], [0.0, 4.37, -2.318], [0.0, 2.185, -0.772], [0.0, 6.555, -0.772], [2.185, 6.555, 0.772], [2.185, 2.185, 0.772], [-2.185, 4.37, 2.318], [2.185, 4.37, 2.318], [0.0, 0.0, 3.863], [0.0, 4.37, 3.863], [0.0, 2.185, 5.408], [0.0, 6.555, 5.408], [-2.186, 2.091, 6.945], [2.184, 2.277, 6.947], [-2.181, 4.369, 8.314], [2.185, 4.371, 8.65], [-0.221, 4.368, 10.051], [-4.147, 4.369, 10.04], [0.002, 6.559, 11.636], [0.016, 2.181, 11.633], [2.186, 4.378, 12.225], [-2.177, 4.372, 13.503], [0.011, 6.56, 14.825], [-0.011, 2.177, 14.822], [2.171, 4.353, 15.224], [-2.199, 4.334, 16.065], [2.249, 2.344, 17.098], [0.206, 4.393, 17.158], [-2.11, 1.976, 17.175], [-0.179, 8.747, 17.165], [-4.271, 4.349, 19.617], [-0.478, 4.34, 19.528], [-2.228, 2.113, 19.632], [2.117, 2.862, 19.485], [0.066, 2.155, 20.895], [-0.096, 6.451, 20.886], [-2.195, 4.337, 22.132], [2.184, 4.395, 22.13], [0.034, 6.62, 23.299], [0.061, 2.261, 23.306], [-2.243, 1.749, 24.645], [-2.25, 6.093, 24.66], [-0.35, 4.338, 24.632], [-0.374, -0.036, 24.617]]}, "structure_relaxed_in_r2scan": {"lattice_angstrom": [[4.37, 4.37, 0.0], [-4.37, 4.37, 0.0], [0.042, -2.111, 44.161]], "species": ["Ga", "Ga", "Ga", "Ga", "Ga", "Ga", "Y", "Y", "Sb", "Sb", "Al", "Al", "Y", "Sb", "Sb", "Al", "Al", "Sb", "Sb", "Al", "Al", "Sb", "Sb", "Al", "Al", "Sb", "Sb", "Al", "Al", "Sb", "Sb", "Al", "Al", "Sb", "Sb", "Al", "Al", "Sb", "Sb", "Al", "Al", "Sb", "Sb", "Y", "Sb", "Y", "Y", "Ga", "Ga", "Ga", "Ga", "Ga", "Ga", "Ga", "Ga", "Ga", "Ga", "Ga", "Ga", "Y", "Y", "Ga", "Ga", "Ga", "Ga", "Ga", "Ga"], "cartesian_positions_angstrom": [[-2.188, 4.685, -17.257], [0.273, 6.532, -17.221], [2.189, 4.803, -17.292], [0.384, 2.168, -17.28], [-0.096, 4.221, -16.011], [-0.125, 8.633, -15.999], [2.15, 2.154, -14.745], [-2.165, 2.162, -14.751], [0.033, 4.446, -13.407], [0.037, 8.716, -13.398], [-1.294, 6.578, -11.696], [1.304, 6.573, -11.698], [0.008, 2.21, -11.281], [2.189, 4.383, -10.079], [-2.18, 4.391, -10.086], [0.004, 4.425, -8.488], [0.004, 8.696, -8.494], [0.0, 2.188, -6.98], [0.001, 6.561, -6.923], [-2.185, 2.185, -5.408], [2.185, 2.185, -5.408], [-2.185, 4.37, -3.863], [2.185, 4.37, -3.863], [0.0, 0.0, -2.318], [0.0, 4.37, -2.318], [0.0, 2.185, -0.772], [0.0, 6.555, -0.772], [2.185, 6.555, 0.772], [2.185, 2.185, 0.772], [-2.185, 4.37, 2.318], [2.185, 4.37, 2.318], [0.0, 0.0, 3.863], [0.0, 4.37, 3.863], [0.0, 2.185, 5.408], [0.0, 6.555, 5.408], [-2.185, 2.104, 6.964], [2.185, 2.261, 6.963], [-2.184, 4.368, 8.344], [2.184, 4.366, 8.662], [-0.214, 4.363, 10.075], [-4.158, 4.364, 10.069], [0.006, 6.553, 11.683], [-0.0, 2.175, 11.685], [2.182, 4.354, 12.195], [-2.197, 4.364, 13.386], [0.014, 6.555, 14.811], [-0.02, 2.174, 14.815], [2.179, 4.327, 15.359], [-2.189, 4.309, 16.017], [2.244, 2.281, 17.086], [0.165, 4.407, 17.129], [-2.127, 1.992, 17.144], [-0.138, 8.756, 17.126], [-4.163, 4.325, 19.57], [-0.519, 4.329, 19.489], [-2.243, 2.066, 19.603], [2.115, 2.861, 19.451], [0.043, 2.132, 20.819], [-0.11, 6.442, 20.818], [-2.208, 4.336, 22.108], [2.173, 4.396, 22.079], [0.006, 6.633, 23.258], [0.051, 2.282, 23.254], [-2.236, 1.857, 24.556], [-2.261, 6.132, 24.603], [-0.277, 4.364, 24.565], [-0.338, -0.007, 24.557]]}}, {"contact_face": "(111)", "contact_strains_percent": [4.2, 1.6], "area_angstrom2": 76.4, "formula": "Al28Ga36Sb32Y9", "electron_barrier_eV": 0.59, "hole_barrier_eV": 0.98, "interface_energy_J_per_m2": 0.31, "k_mesh": [4, 4, 1], "largest_force_eV_per_angstrom": 0.075, "relaxation_settled": true, "thickest_mixed_layer_angstrom": 0.0, "contact_atoms": 45, "contact_atoms_over_3.6_angstrom_from_the_semiconductors": 28, "structure_from_the_learned_potential": {"lattice_angstrom": [[-8.74, 0.0, 0.0], [-4.37, -8.74, 0.0], [2.032, 0.157, 35.217]], "species": ["Ga", "Ga", "Ga", "Ga", "Ga", "Ga", "Ga", "Ga", "Ga", "Ga", "Ga", "Ga", "Y", "Y", "Y", "Sb", "Sb", "Sb", "Sb", "Al", "Al", "Al", "Al", "Sb", "Sb", "Sb", "Sb", "Al", "Al", "Al", "Al", "Sb", "Sb", "Sb", "Sb", "Al", "Al", "Al", "Al", "Sb", "Sb", "Sb", "Sb", "Al", "Al", "Al", "Al", "Sb", "Sb", "Sb", "Sb", "Al", "Al", "Al", "Al", "Sb", "Sb", "Sb", "Sb", "Al", "Al", "Al", "Al", "Sb", "Sb", "Sb", "Sb", "Al", "Al", "Al", "Al", "Sb", "Sb", "Sb", "Sb", "Y", "Y", "Ga", "Ga", "Ga", "Ga", "Ga", "Ga", "Ga", "Ga", "Ga", "Ga", "Ga", "Ga", "Y", "Y", "Ga", "Ga", "Ga", "Ga", "Ga", "Ga", "Ga", "Ga", "Ga", "Ga", "Ga", "Ga", "Y", "Y"], "cartesian_positions_angstrom": [[-8.603, -7.389, -15.401], [-4.349, -7.841, -14.228], [-2.097, -2.159, -13.812], [-6.619, -6.534, -13.84], [-6.637, -2.137, -13.793], [-10.86, -6.566, -13.799], [-5.636, -0.013, -12.922], [-2.913, -0.003, -12.836], [-6.205, -4.363, -12.771], [-2.401, -4.376, -12.732], [-8.691, -3.276, -12.27], [-8.696, -0.84, -12.123], [-8.731, -6.366, -11.5], [-4.385, -6.613, -11.474], [-4.353, -2.27, -11.41], [-10.832, -8.666, -10.177], [-6.615, -8.691, -10.126], [-6.486, -4.351, -10.071], [-2.278, -4.377, -10.043], [-8.707, -0.034, -8.598], [-8.748, -4.328, -8.536], [-8.746, -8.67, -8.482], [-4.39, -4.462, -8.389], [-4.37, -6.657, -6.941], [-8.739, -6.5, -6.958], [-8.737, -2.163, -6.997], [-4.37, -2.172, -6.981], [-6.555, -2.185, -5.408], [-2.185, -2.185, -5.408], [-6.555, -6.555, -5.408], [-10.925, -6.555, -5.408], [-10.925, -8.74, -3.863], [-6.555, -8.74, -3.863], [-6.555, -4.37, -3.863], [-2.185, -4.37, -3.863], [-4.37, -4.37, -2.318], [-8.74, -4.37, -2.318], [0.0, 0.0, -2.318], [-4.37, 0.0, -2.318], [-4.37, -2.185, -0.772], [-8.74, -2.185, -0.772], [-4.37, -6.555, -0.772], [-8.74, -6.555, -0.772], [-10.925, -6.555, 0.772], [-6.555, -6.555, 0.772], [-6.555, -2.185, 0.772], [-2.185, -2.185, 0.772], [-2.185, -4.37, 2.318], [-6.555, -4.37, 2.318], [-10.925, -8.74, 2.318], [-6.555, -8.74, 2.318], [-4.37, 0.0, 3.863], [0.0, 0.0, 3.863], [-4.37, -4.37, 3.863], [-8.74, -4.37, 3.863], [-8.74, -6.555, 5.408], [-4.37, -6.555, 5.408], [-4.37, -2.185, 5.408], [-8.74, -2.185, 5.408], [-2.186, -2.204, 6.93], [-6.557, -2.222, 6.946], [-10.928, -6.542, 6.93], [-6.551, -6.523, 6.94], [-6.581, -8.737, 8.452], [-6.577, -0.006, 8.46], [-2.189, -4.371, 8.508], [-6.552, -4.376, 8.57], [-0.03, -0.004, 9.977], [-4.398, 0.02, 9.988], [-8.774, -4.408, 10.076], [-4.34, -4.361, 10.091], [-4.333, -6.608, 11.593], [-4.108, -2.104, 11.557], [-8.789, -6.607, 11.638], [-8.578, -2.174, 11.601], [-6.523, -8.756, 12.871], [-6.526, -0.096, 12.99], [-6.556, -5.768, 13.151], [-6.777, -3.338, 13.625], [-3.549, -6.47, 14.246], [-9.692, -6.425, 14.303], [-9.387, -2.249, 14.178], [-4.474, -2.166, 14.204], [-8.688, -8.638, 15.185], [-8.68, -4.388, 15.251], [0.015, -0.013, 15.177], [-4.236, -4.362, 15.281], [-6.498, -7.171, 15.387], [-11.02, -7.856, 16.595], [-6.715, -2.174, 16.503], [-2.338, -2.098, 16.58], [-11.033, -5.325, 16.934], [-6.65, -5.59, 17.285], [-8.86, -4.206, 17.742], [-8.613, -8.6, 17.681], [-4.898, -8.54, 17.661], [-4.553, -4.231, 17.782], [-8.758, -2.066, 18.909], [-3.988, -6.523, 18.885], [-8.982, -6.459, 18.911], [-4.517, -2.085, 18.938], [-6.667, -0.571, 19.122], [-2.27, -1.005, 19.672], [-2.272, -4.237, 20.088], [-6.673, -4.216, 20.097]]}, "structure_relaxed_in_r2scan": {"lattice_angstrom": [[-8.74, 0.0, 0.0], [-4.37, -8.74, 0.0], [2.074, 0.067, 35.227]], "species": ["Ga", "Ga", "Ga", "Ga", "Ga", "Ga", "Ga", "Ga", "Ga", "Ga", "Ga", "Ga", "Y", "Y", "Y", "Sb", "Sb", "Sb", "Sb", "Al", "Al", "Al", "Al", "Sb", "Sb", "Sb", "Sb", "Al", "Al", "Al", "Al", "Sb", "Sb", "Sb", "Sb", "Al", "Al", "Al", "Al", "Sb", "Sb", "Sb", "Sb", "Al", "Al", "Al", "Al", "Sb", "Sb", "Sb", "Sb", "Al", "Al", "Al", "Al", "Sb", "Sb", "Sb", "Sb", "Al", "Al", "Al", "Al", "Sb", "Sb", "Sb", "Sb", "Al", "Al", "Al", "Al", "Sb", "Sb", "Sb", "Sb", "Y", "Y", "Ga", "Ga", "Ga", "Ga", "Ga", "Ga", "Ga", "Ga", "Ga", "Ga", "Ga", "Ga", "Y", "Y", "Ga", "Ga", "Ga", "Ga", "Ga", "Ga", "Ga", "Ga", "Ga", "Ga", "Ga", "Ga", "Y", "Y"], "cartesian_positions_angstrom": [[-8.581, -7.346, -15.41], [-4.362, -7.754, -14.31], [-2.039, -2.17, -13.774], [-6.64, -6.502, -13.856], [-6.668, -2.142, -13.746], [-10.887, -6.562, -13.8], [-5.573, -0.02, -12.999], [-2.88, -0.011, -12.858], [-6.224, -4.358, -12.739], [-2.432, -4.379, -12.726], [-8.726, -3.27, -12.21], [-8.691, -0.846, -12.233], [-8.743, -6.333, -11.497], [-4.382, -6.634, -11.506], [-4.358, -2.275, -11.412], [-10.824, -8.666, -10.197], [-6.632, -8.679, -10.125], [-6.46, -4.38, -10.036], [-2.284, -4.382, -10.027], [-8.705, -0.033, -8.63], [-8.741, -4.34, -8.553], [-8.758, -8.65, -8.494], [-4.378, -4.49, -8.384], [-4.368, -6.676, -6.914], [-8.741, -6.495, -6.932], [-8.738, -2.168, -6.999], [-4.372, -2.178, -6.977], [-6.555, -2.185, -5.408], [-2.185, -2.185, -5.408], [-6.555, -6.555, -5.408], [-10.925, -6.555, -5.408], [-10.925, -8.74, -3.863], [-6.555, -8.74, -3.863], [-6.555, -4.37, -3.863], [-2.185, -4.37, -3.863], [-4.37, -4.37, -2.318], [-8.74, -4.37, -2.318], [0.0, 0.0, -2.318], [-4.37, 0.0, -2.318], [-4.37, -2.185, -0.772], [-8.74, -2.185, -0.772], [-4.37, -6.555, -0.772], [-8.74, -6.555, -0.772], [-10.925, -6.555, 0.772], [-6.555, -6.555, 0.772], [-6.555, -2.185, 0.772], [-2.185, -2.185, 0.772], [-2.185, -4.37, 2.318], [-6.555, -4.37, 2.318], [-10.925, -8.74, 2.318], [-6.555, -8.74, 2.318], [-4.37, 0.0, 3.863], [0.0, 0.0, 3.863], [-4.37, -4.37, 3.863], [-8.74, -4.37, 3.863], [-8.74, -6.555, 5.408], [-4.37, -6.555, 5.408], [-4.37, -2.185, 5.408], [-8.74, -2.185, 5.408], [-2.188, -2.2, 6.949], [-6.558, -2.214, 6.967], [-10.929, -6.534, 6.953], [-6.553, -6.512, 6.953], [-6.609, -8.724, 8.426], [-6.611, 0.002, 8.456], [-2.191, -4.363, 8.529], [-6.559, -4.37, 8.584], [-0.073, -0.001, 9.995], [-4.42, 0.034, 9.99], [-8.773, -4.396, 10.128], [-4.349, -4.362, 10.133], [-4.3, -6.626, 11.601], [-4.105, -2.082, 11.535], [-8.803, -6.626, 11.64], [-8.569, -2.137, 11.603], [-6.507, -8.741, 12.896], [-6.537, -0.135, 13.076], [-6.543, -5.74, 13.082], [-6.681, -3.349, 13.663], [-3.563, -6.471, 14.294], [-9.699, -6.416, 14.331], [-9.406, -2.276, 14.171], [-4.341, -2.16, 14.189], [-8.69, -8.646, 15.205], [-8.606, -4.39, 15.226], [-0.013, -0.044, 15.217], [-4.258, -4.345, 15.278], [-6.509, -7.133, 15.361], [-11.028, -7.856, 16.608], [-6.68, -2.169, 16.484], [-2.322, -2.151, 16.597], [-11.035, -5.31, 16.885], [-6.68, -5.522, 17.208], [-8.902, -4.191, 17.739], [-8.552, -8.608, 17.709], [-4.997, -8.515, 17.681], [-4.569, -4.248, 17.79], [-8.727, -2.076, 18.951], [-3.876, -6.576, 18.847], [-8.884, -6.459, 18.906], [-4.551, -2.121, 18.988], [-6.666, -0.52, 19.034], [-2.278, -1.052, 19.67], [-2.268, -4.244, 20.099], [-6.673, -4.287, 20.107]]}}], "notes_on_the_results": {"notes": ["in cells 1 and 2 the two interfaces together are rich in the semiconductor's anions, as the search could choose among a face's endings and add atoms; a real contact with fewer to draw on could have another barrier", "in 1 of its 2 cells the two crystals have mixed, so the interface isn't abrupt: the barrier there is that of the mixed layer found, and not of the contact's own crystal and face, and the interface energy includes the heat of that reaction, as far as this thin cell and short search let it go", "the search could add or remove atoms at the chemical potentials given, as if from a reservoir, and the interface energy includes what that gained; had the two crystals been their only source, with pure elements left over, the same cells would give 1.05 J/m², or less if those elements reacted in turn"]}, "run_times": ["structure search with the learned potential PET-MAD, 2 runs (67 to 105 atoms): 419 to 776 s each on 16 vCPUs (AMD EPYC).", "r²SCAN relaxation in our DFT code, 2 runs (67 to 105 atoms): 33 to 93 s each on 16 vCPUs (AMD EPYC, Intel Xeon).", "r²SCAN single point in our DFT code (67 atoms): 123 s on 16 vCPUs (AMD EPYC).", "r²SCAN single point in our DFT code (105 atoms): 101 s on 16 vCPUs (AMD EPYC)."]}